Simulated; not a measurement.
{"formula": "NbFeB4", "space_group": "Pbam", "property": "plasma frequency and Fermi velocity", "method": {"name": "r²SCAN", "program": "The DFT code and BoltzTraP2 26.3.1", "known_error": "In our tests on 28 metals, its plasma frequencies missed the measured ones by 13% in the median and were mostly too high, most of all in the magnets Fe and FeSn, at 1.7 and 2.6 times the measured."}, "notes": ["BoltzTraP2 interpolated the bands from 1644 irreducible k-points. The sums over the Fermi surface are at 300 K, without spin–orbit coupling. The plasma frequency is Drude's, unscreened. All electrons are taken to have one mean free path λ, which isn't calculated. Correlations that make electrons heavier are left out.", "These are the figures of the magnetic order that is given, and can change much with that order.", "The remaining notes are on the crystal's structure and ground state.", "r²SCAN puts the magnetic metals Cr, Fe and Co too low in energy beside many of their compounds, so one that has been made can seem unstable, most of all where that element is among its competing phases.", "r²SCAN can give a metal moments that are too large, or that the real one lacks, and can choose the wrong order."], "values": {"plasma_frequency_eV": 2.67, "rms_fermi_velocity_1e5_m_per_s": 2.48, "resistivity_times_mean_free_path_1e-16_ohm_m2": 18.5, "lowest_plasma_frequency_eV": 2.3, "highest_plasma_frequency_eV": 3.09, "resistivity_times_mean_free_path_along_best_axis_1e-16_ohm_m2": 14.7, "resistivity_times_mean_free_path_along_worst_axis_1e-16_ohm_m2": 23.3}, "structure": {"cell": {"a": 5.714, "b": 11.083, "c": 3.148}, "sites": [["Nb", "4g", 0.1276, 0.1524, 0], ["Fe", "4g", 0.1353, 0.4093, 0], ["B", "4h", 0.0244, 0.6944, 0.5], ["B", "4h", 0.1164, 0.5479, 0.5], ["B", "4h", 0.1311, 0.9678, 0.5], ["B", "4h", 0.2096, 0.8124, 0.5]], "relaxed_in": "r²SCAN", "starting_structure": "a calculated one from the Alexandria database"}, "ground_state": {"method": "r²SCAN", "program": "dft", "energy_above_hull_meV_per_atom": 118, "magnetic_order": "antiferromagnetic"}, "notes_on_the_results": {"notes": ["The plasma frequency is 3.09 eV along c, 2.56 along a and 2.30 along b, with a root mean square of 2.67. On their own k-mesh, these sums have 0.37 states per eV and atom at the Fermi level.", "The resistivity times λ is 14.7 × 10⁻¹⁶ Ω m² along c, 19.5 along a and 23.3 along b, with a harmonic mean of 18.5."]}, "run_times": {"this_property": ["r²SCAN single point with band energies, 14 runs (48 atoms, 320 k-points, spin-polarised): from 80 s (bands at 42 k-points) to 12 min (bands at 320 k-points) on 16 vCPUs (Intel Xeon), summing to 53 min.", "BoltzTraP2, band interpolation and Boltzmann transport, 5 runs (48 atoms): from 6 s (28 bands, 42 irreducible k-points) to 17 s (32 bands, 1,644 irreducible k-points) on 4 vCPUs (AMD EPYC), summing to 44 s.", "Together these used 14 vCPU-hours."]}}